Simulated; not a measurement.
{"material": "amorphous Si₅₁Sr₃₄Al₁₅ oxide", "nominal_atomic_percent": {"Al": 5.8, "O": 61.32, "Si": 19.73, "Sr": 13.15}, "how_its_cells_were_made": "The learned potential PET-MAD-S 1.6 cooled 6 melts of about 102 atoms (starting temperature 4000 to 4200 K) at 87 to 93 K/ps, with its pressure corrected to DFT's, to 45% of their starting temperature, and then to 300 K in a few ps. VASP, in r²SCAN+rVV10 without spin, then relaxed each glass's atoms and volume at 0 K. Springs kept the hot anions from pairing. So fast a quench leaves more disorder than a real glass has, and the composition may really crystallise or unmix.", "cells": 6, "density": {"method": "The volume that VASP's r²SCAN+rVV10 gave after the learned potential's quench.", "known_error": "It was 4% from the measured density (root mean square) in 45 oxide glasses and dense films.", "g_per_cm3": 3.28}, "thermal_conductivity": {"method": "Calculated by the harmonic theory of Allen and Feldman, in r²SCAN+rVV10 without spin, by our plane-wave PAW DFT code. That relaxed each cell's atoms again at its volume, to 0.003 eV/Å, and found its force constants by perturbation theory, at 500 eV and Γ. They were interpolated to 4×4×4 wavevectors, with the long-ranged forces of the Born charges. A mode's diffusivity sums its couplings to the others by the heat flux, and we gave that sum's delta function a Gaussian's standard deviation of 1.2 to 1.3 meV, which is four spacings of the lower half of the modes. The modes have Bose–Einstein statistics, and the structure is frozen at every temperature. Anharmonicity, the long free paths of sound waves, any electrons' heat and a film's interfaces are left out.", "known_error": "It usually reads low, and it failed its check on films. For about 55 bulk oxide glasses at room temperature, it gave a median 0.8 of the measured value, and 0.65 to 1.1 for eight in ten. About a quarter of those were measured as diffusivities, which we multiplied by our own heat capacities. For 19 oxide and nitride films the median was 0.8 too, but that range was 0.5 to 1.6, and it predicted the changes between one laboratory's films no better than assuming none. In–Zn and In–Ga–Zn oxides read 0.45 to 0.75, and no oxide of Hf or Zr could be checked. Other temperatures are nearly unchecked, and the cold values can be much lower still, as Si₃N₄'s was at 100 K.", "numerical_tests": "In tests on three to fourteen oxide cells each, other k-points, a higher cutoff or HSE06 moved the value at 300 K by under 2%. Twice the atoms moved Al₂O₃'s by 2%, and SiO₂'s by −1 ± 8%. VASP's force constants, with our own sum, agreed within 3% in two cells.", "cautions": ["Some of these results are doubtful; see the notes after them."], "at_300_k_w_per_m_k": 0.666, "its_standard_error_over_the_cells": 0.01, "by_cell_at_300_k_w_per_m_k": {"1": 0.658, "2": 0.624, "3": 0.685, "4": 0.712, "5": 0.661, "6": 0.657}, "thermal_diffusivity_at_300_k_mm2_per_s": 0.347, "by_temperature_w_per_m_k": {"100 K": 0.375, "150 K": 0.49, "200 K": 0.568, "250 K": 0.624, "300 K": 0.666, "400 K": 0.724, "500 K": 0.76, "600 K": 0.783}, "notes_on_the_results": {"cautions": ["In cells 1, 3, 5 and 6, some interpolated modes away from Γ are imaginary, and are left out."]}}, "minimum_thermal_conductivity": {"method": "Cahill and Pohl's formula, for comparison, with the speeds of sound from Voigt's averages of VASP's r²SCAN+rVV10 elastic constants. For those a learned potential proposed how the ions follow a strain.", "known_error": "For about 75 oxides and nitrides, the value at 300 K was a median 1.0 times the measured one, and 0.7 to 1.6 for eight in ten. Such cells' Young's moduli average about a fifth under the measured ones, so the speeds are probably a tenth low.", "longitudinal_and_transverse_speeds_km_per_s": [5.04, 2.77], "at_300_k_w_per_m_k": 0.9, "at_high_temperature_w_per_m_k": 1.0}, "thermodynamics": {"method": "Our harmonic sums over the same r²SCAN+rVV10 modes of our DFT code, at constant volume.", "known_error": "They weren't checked against measurements. They leave out anharmonicity, expansion, the glass transition and the configurational entropy.", "heat_capacity_j_per_g_k": {"100 K": 0.25, "150 K": 0.363, "200 K": 0.453, "250 K": 0.526, "300 K": 0.585, "400 K": 0.671, "500 K": 0.728, "600 K": 0.765}, "vibrational_entropy_at_300_k_j_per_k_and_mole_of_atoms": 18.0, "zero_point_energy_mev_per_atom": 87.1}, "vibrations": {"method": "Our sums over the same harmonic r²SCAN+rVV10 modes and Allen–Feldman diffusivities of our DFT code, with the cells pooled. A participation ratio is 1 where all atoms share a mode's energy equally.", "known_error": "They weren't checked against measurements. In four cells of various glasses, VASP's wavenumbers agreed within about 5 cm⁻¹ (root mean square). So small a cell describes the lowest band poorly, and overstates a localised mode's participation ratio.", "columns": ["per cent of the modes", "their mean diffusivity in mm²/s", "per cent of the conductivity at 300 K", "their mean participation ratio at Γ", "per cent of the infrared intensity at Γ, by the Born charges of every cell"], "by_wavenumber_per_cm": {"0 to 100": [9.6, 0.606, 24.9, 0.21, 1.2], "100 to 200": [16.7, 0.445, 30.8, 0.34, 4.0], "200 to 300": [13.1, 0.314, 15.8, 0.43, 4.2], "300 to 400": [12.0, 0.275, 11.3, 0.4, 5.2], "400 to 500": [11.4, 0.256, 8.7, 0.4, 10.4], "500 to 600": [6.1, 0.177, 2.8, 0.32, 4.4], "600 to 700": [5.1, 0.181, 1.9, 0.25, 4.4], "700 to 800": [5.5, 0.143, 1.3, 0.21, 6.4], "800 to 900": [3.0, 0.052, 0.2, 0.08, 8.6], "900 to 1000": [7.6, 0.131, 0.9, 0.15, 25.6], "1000 to 1100": [8.0, 0.213, 1.2, 0.18, 20.7], "1100 to 1200": [2.0, 0.198, 0.2, 0.08, 4.7]}}, "dielectric_response": {"method": "Perturbation theory in r²SCAN+rVV10 by our DFT code, on a shifted 2×2×2 mesh, with the ions' part from the harmonic modes at Γ. One soft mode can dominate that part in a cell, so these are medians over every cell.", "known_error": "These weren't themselves checked against measurements. In 356 oxide cells both constants were a median 2% above those of a method in VASP, whose static constant erred by about 25% against measured oxides. That one was 1.6 to 1.8 times too high for five of nine films with much La or Zr, and only 0.4 to 0.6 of the four highest measured constants, those of Nb₂O₅, SrTa₂O₆, LaLuO₃ and a bismuth borate.", "electronic_dielectric_constant": 2.58, "static_dielectric_constant": 8.9, "mean_born_charges_e": {"Al": 2.63, "O": -1.75, "Si": 3.04, "Sr": 2.42}}, "run_times": ["r²SCAN+rVV10 relaxation, perturbation theory with a field and Allen–Feldman sums in our DFT code, 6 runs (101 to 103 atoms): 427 to 650 s each on 16 vCPUs (AMD EPYC)."]}